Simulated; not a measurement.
{"material": "monolayer MoSSe (S side down) on 1T-TaS₂", "family": "contacts to monolayer semiconductors", "design": {"channel": "S-down-MoSSe", "contact": "1T-TaS2", "face": null}, "system": "monolayer MoSSe (S side down) on 1T-TaS₂", "channel": "MoSSe (S side down)", "contact": "1T-TaS₂", "contact_structure": "1T", "contact_face": "(0001)", "method": "One unstrained sheet on a slab of the contact, relaxed in r²SCAN+rVV10 by our DFT code, with 0.1 eV of Gaussian smearing, from a structure that the learned potential PET-MAD had chosen and relaxed. The Fermi level and the electrostatic potential are from r²SCAN+rVV10 single points in our DFT code. The work of separation is from r²SCAN+rVV10 single points on the whole and its two parts, in our DFT code. The free sheet's HSE06 band edges, from our DFT code, with corrections for spin–orbit coupling and the k-mesh from r²SCAN+rVV10 in VASP 6.6.1 (our patched build), are placed by the electrostatic potential at the sheet's innermost atoms. The values are the cells' weighted mean. The contact's top face has distorted and its underside hasn't, so the change in the vacuum level is counted from that top face, with the sheet removed and the contact's atoms left in place. That face's work function is from a single point on each bare slab, in r²SCAN+rVV10 in our DFT code, and wasn't checked against experiment.", "check_against_measurements": {"summary": "Against published spectra of 18 monolayers on clean conductors (such as those of Bruix et al.), hole barriers were 0.20 eV off (root mean square, and 0.64 at worst), and the change from one channel to another 0.13 eV off, while three monolayer transistors' electron barriers (Xing et al. and Liu et al.) were 0.16 to 0.63 eV under the calculated ones. The change from one contact to another is much less sure: in those spectra it was 0.23 eV off, no better than predicting no change (0.20), and in devices, mostly of thicker flakes that were calculated as one sheet, it was 0.34 eV off against 0.42, a gain that rests on one laboratory's series, with only 5 of 14 large calculated changes measured at half their size or more. One more measured contact gave no result, as its relaxation didn't settle. A later comparison, with one spectrum each of MoSSe, WSSe, PtTe₂, phosphorene, arsenene and PbI₂ (such as that of Sakano et al.), was worse: their hole barriers were 0.38 eV off (0.73 for phosphorene), and a change of channel 0.41 eV, against 0.73 for predicting none. Beyond those, only the dichalcogenides of Mo and W, PtSe₂, InSe and GaSe were compared. The other properties, the metallic compounds and most of the other contacts weren't.", "properties": {"electron barrier": {"bar": "missed, with an error of 0.23 eV in a change of contact in spectra, against 0.20 for predicting no change, though it met the bar in devices and, over all the spectra, for a change of channel", "least_change_taken_as_resolved": "0.45 eV"}, "hole barrier": {"bar": "missed, with an error of 0.23 eV in a change of contact in spectra, against 0.20 for predicting no change, though it met the bar in devices and, over all the spectra, for a change of channel", "least_change_taken_as_resolved": "0.45 eV"}}, "failed": {"a barrier's change between two contacts, against spectra": "an error in a change of 0.23 eV, against a bar of 0.40 and 0.20 for predicting no change, though it beat that against devices"}}, "limits": "This is an ideal, clean and static contact to an undoped sheet, unlike a metal that is evaporated straight onto one. The free sheet's edges are moved rigidly, which leaves out the contact's screening of the gap and the mixing of their states. Barriers read from transistors can be far lower. Only pure Fe, Co and Ni have spin, and no charge density wave is looked for, though a contact's free top layer can relax into one. The sheet can shift one thin slab's work function by up to about 0.3 eV.", "notes": ["its edges are moved with the potential at its middle, so once carriers enter a band that lies on one side, the barriers can be off by about 0.3 eV"], "definitions": "The electron barrier is the sheet's conduction edge less the Fermi level, and the hole barrier the Fermi level less its valence edge. The spacing is between the two facing planes of atoms. The work of separation parts the two without letting either relax.", "free_sheet": {"structure": "Janus 2H", "lattice_A": [3.237, 3.237], "ionisation_energy_eV": 6.376, "electron_affinity_eV": 4.429}, "values": {"electron_barrier_eV": 0.815, "hole_barrier_eV": 1.132, "work_function_of_slab_underside_eV": 5.187, "work_function_of_bare_top_face_eV": 5.311, "vacuum_level_change_on_adding_sheet_eV": -0.804, "rigid_work_of_separation_J_per_m2": 0.311, "spacing_between_outer_planes_A": 3.228}, "cells": [{"contact_thickness": "2 layers", "contact_strains": [0.001, 0.001], "area_A2": 117.94, "weight": 1, "values": {"electron_barrier_eV": 0.815, "hole_barrier_eV": 1.132, "work_function_of_slab_underside_eV": 5.187, "work_function_of_bare_top_face_eV": 5.311, "vacuum_level_change_on_adding_sheet_eV": -0.804, "rigid_work_of_separation_J_per_m2": 0.311, "spacing_between_outer_planes_A": 3.228}, "largest_force_eV_per_A": 0.022, "structure_from_learned_potential": {"cell_A": [[-3.237, 11.212, 0.0], [-8.092, -8.409, 0.0], [0.0, 0.0, 29.818]], "symbols": ["Mo", "S", "Se", "Mo", "S", "Se", "Mo", "S", "Se", "Mo", "S", "Se", "Mo", "S", "Se", "Mo", "S", "Se", "Mo", "S", "Se", "Mo", "S", "Se", "Mo", "S", "Se", "Mo", "S", "Se", "Mo", "S", "Se", "Mo", "S", "Se", "Mo", "S", "Se", "S", "S", "S", "S", "S", "S", "S", "S", "S", "S", "S", "S", "Ta", "Ta", "Ta", "Ta", "Ta", "Ta", "Ta", "Ta", "Ta", "Ta", "Ta", "Ta", "S", "S", "S", "S", "S", "S", "S", "S", "S", "S", "S", "S", "S", "S", "S", "S", "S", "S", "S", "S", "S", "S", "S", "S", "Ta", "Ta", "Ta", "Ta", "Ta", "Ta", "Ta", "Ta", "Ta", "Ta", "Ta", "Ta", "S", "S", "S", "S", "S", "S", "S", "S", "S", "S", "S", "S"], "positions_A": [[-11.347, -1.869, 21.136], [-11.338, 0.002, 19.609], [-11.345, 0.0, 22.816], [-12.964, 0.933, 21.132], [-12.966, 2.802, 19.605], [-12.966, 2.8, 22.815], [-14.586, 3.733, 21.133], [-14.591, 5.607, 19.609], [-14.588, 5.602, 22.816], [-9.722, 0.931, 21.134], [-9.725, 2.799, 19.602], [-9.727, 2.8, 22.815], [-11.348, 3.731, 21.133], [-11.354, 5.598, 19.606], [-11.349, 5.599, 22.817], [-12.969, 6.535, 21.136], [-12.965, 8.406, 19.613], [-12.965, 8.406, 22.818], [-8.11, 3.734, 21.131], [-8.112, 5.602, 19.602], [-8.111, 5.602, 22.815], [-9.731, 6.531, 21.134], [-9.727, 8.397, 19.609], [-9.726, 8.402, 22.816], [-11.344, 9.337, 21.136], [-11.337, 11.205, 19.606], [-11.343, 11.208, 22.817], [-4.877, 3.738, 21.134], [-4.874, 5.613, 19.606], [-4.875, 5.607, 22.817], [-6.494, 6.539, 21.133], [-6.489, 8.407, 19.605], [-6.49, 8.407, 22.815], [-8.109, 9.338, 21.132], [-8.109, 11.207, 19.605], [-8.109, 11.207, 22.815], [-9.726, 12.143, 21.133], [-9.727, 14.014, 19.602], [-9.729, 14.013, 22.815], [-0.012, 0.041, 16.229], [-1.625, 5.61, 16.106], [-2.367, 2.336, 16.223], [-3.246, -0.938, 16.323], [-4.02, -4.218, 16.24], [-4.091, 7.892, 16.223], [-4.867, 4.577, 16.232], [-5.702, 1.382, 16.227], [-6.508, -1.81, 16.226], [-7.2, -5.094, 16.238], [-8.098, 3.746, 16.374], [-8.987, 0.528, 16.225], [-1.966, 0.389, 14.716], [-3.691, 5.977, 14.713], [-4.254, 2.57, 14.748], [-5.035, -0.491, 14.711], [-5.772, -3.568, 14.745], [-5.99, 8.494, 14.71], [-6.815, 5.02, 14.727], [-7.649, 2.013, 14.725], [-8.372, -1.204, 14.715], [-8.988, -4.757, 14.716], [-9.831, 4.228, 14.724], [-11.037, 1.001, 14.746], [-4.637, 9.819, 13.115], [-2.945, 4.154, 13.29], [-3.767, 0.901, 13.114], [-4.572, -2.3, 13.107], [-8.612, 5.675, 13.218], [-5.44, 6.516, 13.206], [-6.164, 3.224, 13.229], [-7.027, 0.054, 13.219], [-7.794, -3.213, 13.282], [-8.595, -6.552, 13.221], [-9.516, 2.331, 13.225], [-10.319, -0.926, 13.288], [0.0, 0.0, 10.026], [-1.618, 5.606, 10.026], [-2.428, 2.336, 10.026], [-3.237, -0.934, 10.026], [-4.046, -4.204, 10.026], [-4.046, 7.942, 10.026], [-4.855, 4.672, 10.026], [-5.664, 1.402, 10.026], [-6.473, -1.869, 10.026], [-7.282, -5.139, 10.026], [-8.092, 3.737, 10.026], [-8.901, 0.467, 10.026], [-1.888, 0.467, 8.518], [-3.506, 6.073, 8.518], [-4.316, 2.803, 8.518], [-5.125, -0.467, 8.518], [-5.934, -3.737, 8.518], [-5.934, 8.409, 8.518], [-6.743, 5.139, 8.518], [-7.552, 1.869, 8.518], [-8.361, -1.402, 8.518], [-9.17, -4.672, 8.518], [-9.98, 4.204, 8.518], [-10.789, 0.934, 8.518], [-4.585, 9.811, 7.0], [-2.967, 4.204, 7.0], [-3.776, 0.934, 7.0], [-4.585, -2.336, 7.0], [-8.631, 5.606, 7.0], [-5.394, 6.54, 7.0], [-6.204, 3.27, 7.0], [-7.013, 0.0, 7.0], [-7.822, -3.27, 7.0], [-8.631, -6.54, 7.0], [-9.44, 2.336, 7.0], [-10.249, -0.934, 7.0]]}, "structure_after_dft": {"cell_A": [[-3.237, 11.212, 0.0], [-8.092, -8.409, 0.0], [0.0, 0.0, 29.818]], "symbols": ["Mo", "S", "Se", "Mo", "S", "Se", "Mo", "S", "Se", "Mo", "S", "Se", "Mo", "S", "Se", "Mo", "S", "Se", "Mo", "S", "Se", "Mo", "S", "Se", "Mo", "S", "Se", "Mo", "S", "Se", "Mo", "S", "Se", "Mo", "S", "Se", "Mo", "S", "Se", "S", "S", "S", "S", "S", "S", "S", "S", "S", "S", "S", "S", "Ta", "Ta", "Ta", "Ta", "Ta", "Ta", "Ta", "Ta", "Ta", "Ta", "Ta", "Ta", "S", "S", "S", "S", "S", "S", "S", "S", "S", "S", "S", "S", "S", "S", "S", "S", "S", "S", "S", "S", "S", "S", "S", "S", "Ta", "Ta", "Ta", "Ta", "Ta", "Ta", "Ta", "Ta", "Ta", "Ta", "Ta", "Ta", "S", "S", "S", "S", "S", "S", "S", "S", "S", "S", "S", "S"], "positions_A": [[-11.319, -1.879, 20.976], [-11.308, -0.012, 19.452], [-11.317, -0.008, 22.661], [-12.936, 0.922, 20.964], [-12.938, 2.789, 19.437], [-12.942, 2.788, 22.655], [-14.559, 3.722, 20.961], [-14.566, 5.6, 19.448], [-14.565, 5.588, 22.659], [-9.693, 0.919, 20.97], [-9.698, 2.785, 19.44], [-9.699, 2.788, 22.658], [-11.321, 3.717, 20.967], [-11.331, 5.585, 19.452], [-11.325, 5.584, 22.663], [-12.944, 6.524, 20.975], [-12.939, 8.394, 19.461], [-12.939, 8.393, 22.668], [-8.083, 3.721, 20.965], [-8.088, 5.59, 19.445], [-8.084, 5.587, 22.66], [-9.706, 6.517, 20.972], [-9.705, 8.379, 19.453], [-9.697, 8.389, 22.662], [-11.317, 9.324, 20.976], [-11.31, 11.188, 19.449], [-11.312, 11.197, 22.661], [-4.851, 3.729, 20.969], [-4.848, 5.605, 19.452], [-4.85, 5.596, 22.663], [-6.469, 6.529, 20.97], [-6.462, 8.394, 19.442], [-6.464, 8.398, 22.657], [-8.082, 9.325, 20.963], [-8.084, 11.194, 19.436], [-8.081, 11.195, 22.653], [-9.697, 12.131, 20.965], [-9.7, 14.004, 19.44], [-9.702, 14.0, 22.657], [0.012, 0.041, 16.155], [-1.607, 5.605, 16.048], [-2.386, 2.312, 16.178], [-3.204, -0.982, 16.349], [-4.01, -4.193, 16.326], [-4.057, 7.936, 16.204], [-4.853, 4.617, 16.213], [-5.674, 1.36, 16.168], [-6.427, -1.865, 16.242], [-7.196, -5.107, 16.238], [-8.032, 3.783, 16.349], [-8.904, 0.496, 16.162], [-2.025, 0.321, 14.72], [-3.701, 6.059, 14.694], [-4.31, 2.688, 14.699], [-4.972, -0.572, 14.699], [-5.792, -3.698, 14.708], [-6.032, 8.39, 14.706], [-6.79, 5.225, 14.724], [-7.61, 2.079, 14.723], [-8.202, -1.334, 14.687], [-9.012, -4.79, 14.691], [-9.777, 4.284, 14.697], [-10.87, 0.98, 14.704], [-4.615, 9.782, 13.162], [-2.934, 4.19, 13.265], [-3.778, 0.926, 13.118], [-4.589, -2.342, 13.077], [-8.613, 5.655, 13.112], [-5.435, 6.555, 13.123], [-6.188, 3.308, 13.209], [-6.968, 0.067, 13.232], [-7.775, -3.262, 13.216], [-8.6, -6.607, 13.234], [-9.462, 2.343, 13.183], [-10.243, -0.941, 13.278], [0.0, 0.0, 10.241], [-1.618, 5.606, 10.241], [-2.428, 2.336, 10.241], [-3.237, -0.934, 10.241], [-4.046, -4.204, 10.241], [-4.046, 7.942, 10.241], [-4.855, 4.672, 10.241], [-5.664, 1.402, 10.241], [-6.473, -1.869, 10.241], [-7.282, -5.139, 10.241], [-8.092, 3.737, 10.241], [-8.901, 0.467, 10.241], [-1.888, 0.467, 8.726], [-3.506, 6.073, 8.726], [-4.316, 2.803, 8.726], [-5.125, -0.467, 8.726], [-5.934, -3.737, 8.726], [-5.934, 8.409, 8.726], [-6.743, 5.139, 8.726], [-7.552, 1.869, 8.726], [-8.361, -1.402, 8.726], [-9.17, -4.672, 8.726], [-9.98, 4.204, 8.726], [-10.789, 0.934, 8.726], [-4.585, 9.811, 7.206], [-2.967, 4.204, 7.206], [-3.776, 0.934, 7.206], [-4.585, -2.336, 7.206], [-8.631, 5.606, 7.206], [-5.394, 6.54, 7.206], [-6.204, 3.27, 7.206], [-7.013, 0.0, 7.206], [-7.822, -3.27, 7.206], [-8.631, -6.54, 7.206], [-9.44, 2.336, 7.206], [-10.249, -0.934, 7.206]]}}], "notes_on_the_results": {"notes": ["the contact's top layer has distorted, by up to 0.22 Å, as in a charge density wave that fits this cell or by the sheet's pull, while the slab's bottom was held flat, so the barriers include any change that this makes in the contact", "the sheet is polar, so its ionisation energy and affinity are those of the side that faces the contact; on the free sheet's far side the vacuum level differs from that side's by −0.74 eV, in r²SCAN+rVV10"]}, "run_times": ["starting structure from the learned potential PET-MAD (111 atoms): 83 s on 16 vCPUs (AMD EPYC).", "r²SCAN+rVV10 relaxation in our DFT code (111 atoms): 1,327 s on 60 vCPUs (AMD EPYC).", "r²SCAN+rVV10 single point in our DFT code (111 atoms): 153 s on 60 vCPUs (AMD EPYC).", "r²SCAN+rVV10 single points on the whole and its two parts in our DFT code (111 atoms): 205 s on 60 vCPUs (AMD EPYC).", "single point in r²SCAN+rVV10, in our DFT code (72 atoms): 281 s on 16 vCPUs (Intel Xeon)."]}